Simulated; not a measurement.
{"formula": "C9H6N6", "space_group": "P-1", "property": "electric field gradients and quadrupole couplings", "method": {"name": "r²SCAN+rVV10", "program": "dft", "known_error": "In our tests on 74 crystals, 83 quadrupole couplings of various elements lay typically 10% from the measured ones, and within 25% four times in five, though small ones can be far off."}, "notes": ["The gradients are for atoms at rest. Vzz is the tensor's principal value of largest size. A coupling is the size of eQVzz/h, for the isotope's tabulated quadrupole moment Q (Stone, IAEA, INDC(NDS)-0833, 2021). A site's number counts its element's sites in the structure's order.", "Our tests had no ²H, and no ¹⁴N in a molecule. Where water or a CH₃, NH₃ or NH₄ group turns, a measured coupling is an average, and can be far smaller.", "The remaining notes are on the crystal's structure and ground state.", "In a crystal of molecules, the gap in r²SCAN+rVV10 was typically 35 to 45% narrower than by G₀W₀ in our tests."], "caution": "Some of these results are doubtful; see the notes after them.", "structure": {"cell": {"a": 6.991, "b": 8.226, "c": 8.738, "alpha": 100.91, "beta": 112.72, "gamma": 109.93}, "sites": [["C", "2i", 0.0371, 0.321, 0.4606], ["C", "2i", 0.1273, 0.8218, 0.699], ["C", "2i", 0.145, 0.8932, 0.4725], ["C", "2i", 0.1781, 0.9773, 0.2183], ["C", "2i", 0.3242, 0.5949, 0.0382], ["C", "2i", 0.3276, 0.1391, 0.2223], ["C", "2i", 0.3311, 0.579, 0.1929], ["C", "2i", 0.4129, 0.1854, 0.4928], ["C", "2i", 0.4174, 0.1417, 0.7591], ["H", "2i", 0.0431, 0.846, 0.1134], ["H", "2i", 0.1667, 0.4553, 0.4851], ["H", "2i", 0.1798, 0.8382, 0.8364], ["H", "2i", 0.2176, 0.49, 0.9046], ["H", "2i", 0.2423, 0.4671, 0.2253], ["H", "2i", 0.3467, 0.1693, 0.1123], ["N", "2i", 0.0249, 0.2756, 0.6025], ["N", "2i", 0.235, 0.0069, 0.3952], ["N", "2i", 0.2446, 0.9625, 0.6552], ["N", "2i", 0.474, 0.2689, 0.3944], ["N", "2i", 0.4825, 0.7706, 0.0693], ["N", "2i", 0.5002, 0.249, 0.6746]], "relaxed_in": "r²SCAN+rVV10", "starting_structure": "a measured one from the Crystallography Open Database"}, "values": {"sites": {"C1": {"Vzz_1e21_V_per_m2": -2.51, "asymmetry": 0.26}, "C2": {"Vzz_1e21_V_per_m2": 2.85, "asymmetry": 0.83}, "C3": {"Vzz_1e21_V_per_m2": 1.92, "asymmetry": 0.05}, "C4": {"Vzz_1e21_V_per_m2": 2.82, "asymmetry": 0.72}, "C5": {"Vzz_1e21_V_per_m2": -2.46, "asymmetry": 0.32}, "C6": {"Vzz_1e21_V_per_m2": -2.43, "asymmetry": 0.36}, "C7": {"Vzz_1e21_V_per_m2": 2.82, "asymmetry": 0.79}, "C8": {"Vzz_1e21_V_per_m2": 1.87, "asymmetry": 0.1}, "C9": {"Vzz_1e21_V_per_m2": 1.9, "asymmetry": 0.08}, "H1": {"Vzz_1e21_V_per_m2": 3.01, "asymmetry": 0.11, "isotope": "2H", "quadrupole_coupling_size_MHz": 0.208, "highest_NQR_line_MHz": 0.162}, "H2": {"Vzz_1e21_V_per_m2": 2.76, "asymmetry": 0.09, "isotope": "2H", "quadrupole_coupling_size_MHz": 0.191, "highest_NQR_line_MHz": 0.147}, "H3": {"Vzz_1e21_V_per_m2": 2.97, "asymmetry": 0.12, "isotope": "2H", "quadrupole_coupling_size_MHz": 0.205, "highest_NQR_line_MHz": 0.16}, "H4": {"Vzz_1e21_V_per_m2": 2.74, "asymmetry": 0.09, "isotope": "2H", "quadrupole_coupling_size_MHz": 0.189, "highest_NQR_line_MHz": 0.146}, "H5": {"Vzz_1e21_V_per_m2": 3.01, "asymmetry": 0.12, "isotope": "2H", "quadrupole_coupling_size_MHz": 0.208, "highest_NQR_line_MHz": 0.162}, "H6": {"Vzz_1e21_V_per_m2": 2.75, "asymmetry": 0.09, "isotope": "2H", "quadrupole_coupling_size_MHz": 0.19, "highest_NQR_line_MHz": 0.147}, "N1": {"Vzz_1e21_V_per_m2": -7.35, "asymmetry": 0.31, "Vzz_axis": "at 52° to its shortest bond (to C)", "isotope": "14N", "quadrupole_coupling_size_MHz": 3.63, "highest_NQR_line_MHz": 3.0}, "N2": {"Vzz_1e21_V_per_m2": -5.93, "asymmetry": 0.24, "Vzz_axis": "at 89° to its shortest bond (to C)", "isotope": "14N", "quadrupole_coupling_size_MHz": 2.93, "highest_NQR_line_MHz": 2.38}, "N3": {"Vzz_1e21_V_per_m2": -5.94, "asymmetry": 0.25, "Vzz_axis": "at 89° to its shortest bond (to C)", "isotope": "14N", "quadrupole_coupling_size_MHz": 2.94, "highest_NQR_line_MHz": 2.38}, "N4": {"Vzz_1e21_V_per_m2": -7.5, "asymmetry": 0.29, "Vzz_axis": "at 52° to its shortest bond (to C)", "isotope": "14N", "quadrupole_coupling_size_MHz": 3.71, "highest_NQR_line_MHz": 3.05}, "N5": {"Vzz_1e21_V_per_m2": -7.37, "asymmetry": 0.31, "Vzz_axis": "at 52° to its shortest bond (to C)", "isotope": "14N", "quadrupole_coupling_size_MHz": 3.64, "highest_NQR_line_MHz": 3.01}, "N6": {"Vzz_1e21_V_per_m2": -6.03, "asymmetry": 0.26, "Vzz_axis": "at 89° to its shortest bond (to C)", "isotope": "14N", "quadrupole_coupling_size_MHz": 2.98, "highest_NQR_line_MHz": 2.43}}}, "ground_state": {"method": "r²SCAN+rVV10", "program": "dft", "energy_above_hull_meV_per_atom": 249, "magnetic_order": "none"}, "notes_on_the_results": {"notes": ["By Löwdin's projections, N1's p orbital along the axis of Vzz holds 1.57 electrons, and the two across it 1.18 each on average; N4's p orbital along the axis of Vzz holds 1.57 electrons, and the two across it 1.18 each on average; N5's p orbital along the axis of Vzz holds 1.57 electrons, and the two across it 1.18 each on average. These counts move charge from anions to cations, so they compare only between sites with like neighbours, and to about 0.03 electron. In our tests such counts followed large changes of a gradient, but not always those of about 10%.", "Where the asymmetry is near 1, Vzz's sign and axis say little."]}, "run_times": {"this_property": ["r²SCAN+rVV10 single point with electric field gradients (42 atoms, 120 k-points): 19 s on 16 vCPUs (AMD EPYC).", "r²SCAN+rVV10 single point (42 atoms, 120 k-points): 29 s on 16 vCPUs (AMD EPYC).", "Together these used 13 vCPU-minutes."]}}